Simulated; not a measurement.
{"material": "amorphous SiO₂/largely crystalline HfO₂ with an oxide layer of 75% Ac and 25% Ce", "family": "dipole layers between amorphous silica and largely crystalline hafnia", "design": {"dopant": "Ac", "codopant": "Ce", "share": 25}, "added_cations_1e14_per_cm2": {"Ac": 5.44, "Ce": 1.81}, "method": "Learned potentials made this structure. NEP89 quenched the two films, and PET-MAD relaxed them, and then, with every mass set to 25 u, melted the middle of the stack at 5000 K, held it at 3200 K for 4.5 ps, cooled it to 1400 K in 9 ps and then to 100 K, and relaxed it. r²SCAN at 500 eV (PAW, Γ point, dipole correction) then relaxed it for up to 12 steps, towards 0.12 eV/Å. Atoms tagged 0 stayed where the potentials put them, and those tagged 2 moved as one body. The undoped stacks' and crystalline oxides' values were calculated beforehand in the DFT code, with the same PAW files. A threshold shift is the vacuum step of a blank, which is the same stack with a layer of HfO₂, less this stack's.", "check_against_measurements": "This method missed its check: for six elements, differences between mean shifts were 0.32 V off, where 0.25 was allowed and predicting no change gives 0.44. That supports a large change's direction, and not its size. The other quantities are unchecked. No measured shift was compared for Ac. No measured shift was compared for Ce.", "limits": "There is no silicon channel, gate metal or fixed charge, and the layer was put at the interface by hand. The potentials have no explicit long-range electrostatics. PET-MAD's energies favour large dipoles more than r²SCAN's do, so it probably exaggerates differences between layers. The slab's free faces can set its gap. The melt's height is fixed by an assumed volume for each oxide, which the added thickness mostly repeats.", "note": "This is one small glass. Its step scatters from glass to glass by 0.6 to 1.2 V, depending on the layer, so only the mean of many is a prediction. A state's shares are as the DFT code divides it among the atoms, and another division would give other shares.", "zero_of_the_shifts": "The blank only adds HfO₂ to HfO₂, which should shift nothing, yet its vacuum step lies 0.26 ± 0.05 V from that of the stack with no layer, for an unknown cause. So the zero of these shifts is unsure by about that much, and those from the blank were mostly more negative than the measured ones.", "threshold_shift_of_all_cells_V": {"mean": -0.518, "standard_error": 0.067, "cells": 126, "mean_from_the_stack_with_no_layer": -0.249}, "r2SCAN": {"vacuum_step_hafnia_less_silica_eV": -1.332, "slab_gap_eV": 1.634, "highest_filled_state_shares": {"O": 0.95, "Si": 0.02, "Hf": 0.0, "Ce": 0.01, "Ac": 0.02}, "lowest_empty_state_shares": {"O": 0.03, "Si": 0.0, "Hf": 0.0, "Ce": 0.97, "Ac": 0.0}, "threshold_shift_V": -0.063, "largest_force_left_eV_per_angstrom": 0.108, "dopants": {"Ac": {"effective_coordination_number": 6.0, "oxygen_bond_angstrom": 2.57, "share_of_its_oxygens_on_Si": 0.47, "share_of_its_oxygens_on_Hf": 0.6}, "Ce": {"effective_coordination_number": 4.83, "oxygen_bond_angstrom": 2.231, "share_of_its_oxygens_on_Si": 0.89, "share_of_its_oxygens_on_Hf": 0.0}}, "Si_O_Si_bridges": 39, "oxygens_on_one_Si": 18, "O_O_bonds": 0}, "structure_from_the_learned_potentials": {"cell_angstrom": [10.5, 10.5, 30.0], "elements": "O O Si O Si O O O O O Si Si O O O O O O O Si O O Si O O O O O Si O O O O Si O Si O Si O O Si O O O Si O O O Si O Si Si Si Si Si O O O O O O O O O Si Si Si Si O Si O Si O O O Hf O O O O O O O Hf Hf O O O O O Hf Hf O O O O O O Hf Hf O O Hf O Hf O O Hf Hf O Hf Hf O O Hf O Hf O O Hf O O O O O O Hf O Hf O O Hf O O O Hf O Hf Hf O O Hf Hf O O O O Ce O Ac Ac O Ac O O Ce Ac O Ac O O O O Ac O", "tags": "111011001000011111000100110010101011101010011011010000000011000001111111212212121112222111212211112111111221122112221222212122221122111211222112111111111111111111111", "positions_angstrom": [[2.398, 2.978, 15.823], [10.15, 4.178, 9.334], [2.279, 0.549, 9.496], [2.556, 7.418, 8.762], [0.296, 10.274, 14.801], [7.644, 7.781, 14.801], [2.048, 0.667, 7.935], [3.734, 3.728, 6.001], [1.598, 9.63, 9.865], [0.396, 8.59, 7.717], [4.088, 7.032, 8.412], [5.14, 9.681, 6.882], [4.251, 5.845, 7.324], [0.561, 8.967, 13.863], [3.999, 3.028, 10.575], [4.346, 0.911, 16.662], [0.524, 7.353, 10.255], [9.491, 4.932, 11.766], [7.866, 5.01, 7.612], [4.957, 4.532, 6.686], [5.914, 10.472, 8.084], [8.152, 0.061, 9.498], [1.022, 4.642, 8.575], [4.654, 8.32, 7.622], [6.3, 1.643, 10.465], [6.401, 8.802, 10.22], [7.579, 8.41, 7.913], [7.849, 2.363, 8.352], [4.501, 10.0, 12.763], [9.134, 9.117, 5.84], [6.142, 9.768, 12.638], [1.551, 3.405, 7.663], [7.512, 4.316, 9.957], [1.189, 8.236, 9.065], [0.662, 1.184, 18.094], [9.046, 4.035, 10.532], [4.381, 1.003, 12.175], [7.139, 3.821, 8.432], [1.894, 3.646, 12.212], [9.204, 5.132, 5.469], [2.386, 3.267, 10.772], [6.347, 9.361, 5.807], [3.873, 10.435, 6.209], [2.136, 4.673, 9.802], [5.484, 6.046, 13.411], [7.524, 7.031, 5.726], [8.356, 8.514, 12.022], [1.685, 1.877, 10.23], [2.306, 0.413, 6.351], [3.889, 0.532, 9.747], [7.704, 5.474, 6.064], [7.001, 9.549, 8.907], [0.225, 5.644, 5.857], [2.143, 3.384, 6.121], [7.676, 8.526, 6.287], [5.615, 3.677, 7.902], [6.231, 4.824, 5.657], [2.024, 1.841, 5.618], [4.696, 6.617, 9.817], [8.829, 2.359, 10.855], [0.423, 7.21, 5.401], [0.58, 5.734, 7.451], [1.295, 9.807, 5.686], [1.266, 4.502, 5.292], [0.193, 8.676, 6.126], [6.771, 8.49, 11.781], [5.061, 10.328, 15.672], [7.808, 1.609, 9.8], [4.152, 10.236, 14.337], [7.986, 6.216, 14.749], [0.148, 1.165, 13.981], [4.698, 1.58, 10.694], [9.236, 6.918, 22.873], [4.641, 6.366, 14.773], [7.487, 9.67, 24.647], [5.739, 8.381, 24.267], [5.493, 7.203, 18.637], [2.241, 4.398, 22.683], [3.808, 0.765, 21.084], [3.991, 1.988, 24.706], [8.132, 1.884, 17.723], [4.95, 8.823, 16.268], [8.49, 2.915, 14.704], [9.243, 3.139, 24.271], [0.488, 0.554, 23.172], [5.745, 4.389, 22.686], [0.492, 1.988, 24.7], [5.941, 7.24, 12.361], [0.491, 0.305, 20.957], [7.491, 8.293, 20.513], [9.237, 8.382, 24.265], [9.17, 9.309, 20.6], [3.984, 9.672, 24.641], [7.488, 7.23, 24.694], [5.955, 10.137, 18.366], [9.319, 10.137, 15.519], [4.047, 5.836, 20.969], [9.464, 6.044, 18.788], [7.488, 5.798, 23.167], [0.424, 5.867, 17.316], [9.523, 5.989, 14.237], [3.701, 8.345, 20.27], [5.903, 7.117, 20.551], [6.09, 3.328, 16.738], [2.233, 6.699, 20.252], [3.986, 7.232, 24.693], [3.988, 4.427, 24.639], [2.456, 1.625, 17.228], [0.936, 9.301, 17.816], [0.484, 9.673, 24.638], [3.987, 5.801, 23.167], [9.247, 5.091, 20.437], [6.071, 2.532, 19.62], [7.493, 1.986, 24.708], [3.989, 0.554, 23.179], [0.49, 4.428, 24.634], [8.138, 3.634, 16.443], [5.742, 9.64, 22.688], [2.239, 6.92, 22.869], [5.743, 3.136, 24.274], [2.241, 1.668, 22.885], [7.31, 5.683, 20.971], [5.738, 6.914, 22.877], [0.54, 5.876, 21.073], [2.236, 9.644, 22.683], [9.241, 4.393, 22.684], [2.242, 3.14, 24.269], [5.742, 1.665, 22.892], [4.348, 8.874, 18.245], [2.011, 5.621, 18.637], [9.239, 1.668, 22.887], [7.49, 0.551, 23.18], [9.58, 3.286, 19.864], [2.613, 8.086, 17.44], [9.516, 9.725, 18.641], [2.238, 8.384, 24.262], [1.061, 8.408, 19.85], [6.065, 1.652, 17.944], [0.488, 5.803, 23.161], [7.493, 4.426, 24.642], [9.233, 9.643, 22.686], [9.483, 1.472, 19.182], [2.357, 10.023, 20.603], [0.489, 7.232, 24.689], [6.6, 0.275, 15.559], [8.294, 0.529, 20.589], [1.807, 5.716, 15.794], [3.169, 6.568, 11.326], [1.485, 10.267, 15.987], [2.594, 7.872, 14.844], [7.84, 8.689, 16.91], [6.902, 5.366, 13.829], [8.157, 0.807, 13.74], [7.82, 5.633, 16.27], [3.473, 2.854, 18.393], [10.096, 7.155, 12.332], [3.924, 4.73, 16.611], [4.388, 5.279, 12.495], [4.242, 3.15, 20.711], [10.107, 4.143, 16.707], [3.61, 8.745, 12.328], [1.616, 6.557, 12.87], [2.765, 10.327, 18.622], [0.594, 3.787, 14.18], [10.466, 7.812, 16.89]]}, "structure_after_r2SCAN": {"cell_angstrom": [10.5, 10.5, 30.0], "elements": "O O Si O Si O O O O O Si Si O O O O O O O Si O O Si O O O O O Si O O O O Si O Si O Si O O Si O O O Si O O O Si O Si Si Si Si Si O O O O O O O O O Si Si Si Si O Si O Si O O O Hf O O O O O O O Hf Hf O O O O O Hf Hf O O O O O O Hf Hf O O Hf O Hf O O Hf Hf O Hf Hf O O Hf O Hf O O Hf O O O O O O Hf O Hf O O Hf O O O Hf O Hf Hf O O Hf Hf O O O O Ce O Ac Ac O Ac O O Ce Ac O Ac O O O O Ac O", "tags": "111011001000011111000100110010101011101010011011010000000011000001111111212212121112222111212211112111111221122112221222212122221122111211222112111111111111111111111", "positions_angstrom": [[2.418, 2.913, 15.808], [10.151, 4.164, 9.321], [2.276, 0.541, 9.497], [2.556, 7.418, 8.762], [0.307, 10.205, 14.788], [7.658, 7.736, 14.731], [2.048, 0.667, 7.935], [3.734, 3.728, 6.001], [1.584, 9.627, 9.867], [0.396, 8.59, 7.717], [4.088, 7.032, 8.412], [5.14, 9.681, 6.882], [4.251, 5.845, 7.324], [0.552, 8.899, 13.833], [4.011, 3.005, 10.552], [4.353, 0.865, 16.61], [0.499, 7.333, 10.224], [9.494, 4.94, 11.739], [7.866, 5.01, 7.612], [4.957, 4.532, 6.686], [5.914, 10.472, 8.084], [8.161, 0.053, 9.492], [1.022, 4.642, 8.575], [4.654, 8.32, 7.622], [6.301, 1.615, 10.455], [6.389, 8.791, 10.202], [7.579, 8.41, 7.913], [7.849, 2.363, 8.352], [4.514, 9.948, 12.73], [9.134, 9.117, 5.84], [6.16, 9.726, 12.614], [1.551, 3.405, 7.663], [7.512, 4.319, 9.952], [1.189, 8.236, 9.065], [0.667, 1.123, 18.061], [9.047, 4.028, 10.52], [4.372, 0.957, 12.154], [7.139, 3.821, 8.432], [1.93, 3.686, 12.187], [9.204, 5.132, 5.469], [2.404, 3.262, 10.756], [6.347, 9.361, 5.807], [3.873, 10.435, 6.209], [2.151, 4.668, 9.78], [5.536, 5.984, 13.367], [7.524, 7.031, 5.726], [8.367, 8.44, 11.958], [1.69, 1.873, 10.23], [2.306, 0.413, 6.351], [3.888, 0.511, 9.726], [7.704, 5.474, 6.064], [7.001, 9.549, 8.907], [0.225, 5.644, 5.857], [2.143, 3.384, 6.121], [7.676, 8.526, 6.287], [5.615, 3.677, 7.902], [6.231, 4.824, 5.657], [2.024, 1.841, 5.618], [4.71, 6.595, 9.804], [8.833, 2.356, 10.838], [0.423, 7.21, 5.401], [0.58, 5.734, 7.451], [1.295, 9.807, 5.686], [1.266, 4.502, 5.292], [0.193, 8.676, 6.126], [6.777, 8.45, 11.752], [5.076, 10.265, 15.654], [7.809, 1.6, 9.793], [4.173, 10.158, 14.308], [8.014, 6.179, 14.714], [0.187, 1.094, 13.968], [4.697, 1.552, 10.679], [9.299, 6.904, 22.863], [4.654, 6.314, 14.694], [7.549, 9.657, 24.636], [5.802, 8.368, 24.256], [5.58, 7.2, 18.646], [2.304, 4.384, 22.673], [3.854, 0.73, 21.086], [4.053, 1.974, 24.695], [8.124, 1.875, 17.729], [4.929, 8.768, 16.267], [8.535, 2.888, 14.718], [9.306, 3.125, 24.261], [0.551, 0.54, 23.162], [5.807, 4.376, 22.676], [0.555, 1.974, 24.69], [5.961, 7.189, 12.32], [0.556, 0.295, 20.965], [7.564, 8.274, 20.53], [9.3, 8.369, 24.255], [9.251, 9.277, 20.594], [4.046, 9.658, 24.631], [7.55, 7.216, 24.683], [5.947, 10.13, 18.352], [9.352, 10.073, 15.528], [4.084, 5.832, 20.96], [9.486, 5.985, 18.787], [7.551, 5.785, 23.156], [0.456, 5.802, 17.311], [9.552, 5.955, 14.196], [3.726, 8.327, 20.272], [5.979, 7.1, 20.555], [6.103, 3.298, 16.703], [2.266, 6.678, 20.212], [4.048, 7.218, 24.682], [4.051, 4.414, 24.628], [2.474, 1.56, 17.199], [0.94, 9.252, 17.811], [0.547, 9.66, 24.627], [4.05, 5.787, 23.156], [9.308, 5.034, 20.431], [6.093, 2.535, 19.605], [7.555, 1.972, 24.697], [4.052, 0.54, 23.168], [0.553, 4.415, 24.624], [8.157, 3.607, 16.439], [5.805, 9.627, 22.678], [2.302, 6.907, 22.858], [5.806, 3.122, 24.263], [2.304, 1.654, 22.874], [7.385, 5.672, 20.972], [5.801, 6.901, 22.866], [0.596, 5.838, 21.064], [2.299, 9.63, 22.673], [9.303, 4.379, 22.673], [2.304, 3.126, 24.259], [5.804, 1.651, 22.881], [4.376, 8.836, 18.253], [2.028, 5.548, 18.641], [9.302, 1.655, 22.877], [7.553, 0.537, 23.17], [9.669, 3.23, 19.876], [2.628, 8.004, 17.513], [9.531, 9.682, 18.635], [2.3, 8.37, 24.252], [1.06, 8.384, 19.888], [6.051, 1.649, 17.93], [0.55, 5.789, 23.151], [7.556, 4.413, 24.631], [9.295, 9.63, 22.676], [9.49, 1.436, 19.142], [2.41, 9.994, 20.588], [0.552, 7.219, 24.678], [6.609, 0.202, 15.519], [8.356, 0.494, 20.595], [1.802, 5.663, 15.777], [3.227, 6.495, 11.344], [1.514, 10.166, 15.962], [2.618, 7.856, 14.878], [7.842, 8.601, 16.906], [6.948, 5.308, 13.794], [8.177, 0.765, 13.716], [7.871, 5.619, 16.244], [3.534, 2.766, 18.356], [10.134, 7.136, 12.343], [3.951, 4.667, 16.588], [4.489, 5.186, 12.417], [4.23, 3.138, 20.692], [10.13, 4.081, 16.725], [3.633, 8.698, 12.264], [1.677, 6.551, 12.825], [2.78, 10.29, 18.607], [0.604, 3.711, 14.211], [10.497, 7.75, 16.893]]}, "run_times": ["melt and quench of 2 cells with the learned potential PET-MAD, 64 runs (165 atoms): 2,107 to 7,137 s each on 4 vCPUs (AMD EPYC, Intel Xeon).", "r²SCAN relaxation, 128 runs (165 atoms): 450 to 18,720 s each on 16 vCPUs (AMD EPYC, Intel Xeon).", "HSE06 single point, 4 runs (165 atoms): 809 to 3,202 s each on 16 vCPUs (AMD EPYC, Intel Xeon)."]}